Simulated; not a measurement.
{"material": "amorphous Sc₀.₆Ga₀.₄O₁.₅ on GaN", "family": "amorphous insulators on GaN and silicon carbide", "design": {"channel": "GaN", "host": "Sc", "guest": "Ga", "share": 0.4, "nitrogen": 0}, "what": "one periodic stack of amorphous Sc₀.₆Ga₀.₄O₁.₅ and GaN(0001), with two interfaces", "formula": "Ga139Sc29H18N120O81", "method": "Quenched from the melt with the learned potential PET-MAD, and partly relaxed in r²SCAN with the channel's inner planes held. The barriers use this stack's line-up, HSE06 edges for the channel, and dielectric-dependent PBE0 edges for the vibrating glass. The channel is two mirrored halves, whose backs are capped with hydrogen and face each other across a gap.", "check_against_measurements": {"summary": "Barriers for holes were compared with 18 photoemission values from three groups, mostly of simple oxides on GaN. A change of insulator within one group's values was 0.63 eV off, against 1.03 eV for predicting no change, but among the metal oxides alone it was hardly better than predicting no change. Barriers for electrons failed the same check (1.6 eV off, no better than no change), and oxynitrides, the interface's own dipole and the other properties are unchecked.", "properties": {"barrier for holes": {"bar": "missed, with an error in a change of 0.63 eV, where 0.5 was allowed and predicting no change gives 1.03", "least_change_taken_as_resolved": "0.65 eV"}}, "failed": {"barrier for electrons": "an error in a change of 1.63 eV, against a bar of 0.50 and 1.60 for predicting no change"}}, "known_limit": "Against 12 measured cases on GaN and SiC, ten of this method's conduction edges were within about 0.8 eV, as often high as low. MgO's was about 3 eV too low, and that of an oxide of Al and Ti 1.5 eV too high. So a change in the barrier for electrons between insulators was no better than predicting none.", "caveats": ["By our own rule, a cell is partly crystallised if its cations' strongest Bragg peak is over half a perfect crystal's. Glassy ones have 0.15 to 0.4 of it, and some lie between.", "The hybrid's gaps of these glasses can miss those of real films by about 2 eV either way. Silica's is 9.9 eV against a measured 8.9 (Afanas'ev and Stesmans, 2000), and MgO's barriers on GaN are 2.3 eV for holes and 0.1 for electrons, against a measured 1.2 and 2.8 (Supardan and colleagues, 2019)."], "quench_ps": 13.8, "partly_crystallised": false, "strongest_bragg_peak_of_the_cations": 0.438, "barriers_ev": {"electrons": 1.08, "holes": 1.195}, "r2scan_gap_at_one_k_point_ev": 2.414, "largest_force_left_ev_angstrom": 0.13, "structure_from_learned_potential": {"lattice_angstrom": [[9.567, 5.524, 0.0], [-9.567, 5.524, 0.0], [0.0, 0.0, 45.768]], "sites_fractional": [["Ga", 0.0035, 0.5027, 0.6119], ["Ga", 0.1724, 0.8349, 0.6142], ["Ga", 0.008, 0.0084, 0.6147], ["Ga", 0.1708, 0.3391, 0.6112], ["Ga", 0.3369, 0.669, 0.6109], ["Ga", 0.3401, 0.1701, 0.6147], ["Ga", 0.5018, 0.5009, 0.614], ["Ga", 0.6686, 0.8361, 0.6122], ["Ga", 0.5054, 0.003, 0.6129], ["Ga", 0.6686, 0.3365, 0.6142], ["Ga", 0.8369, 0.6724, 0.6126], ["Ga", 0.835, 0.1716, 0.6123], ["N", 0.169, 0.6685, 0.5986], ["N", 0.337, 0.002, 0.5997], ["N", 0.1733, 0.1712, 0.6], ["N", 0.3383, 0.5035, 0.5981], ["N", 0.5036, 0.8367, 0.5984], ["N", 0.5034, 0.3357, 0.5993], ["N", 0.6681, 0.6683, 0.5992], ["N", 0.838, 0.0042, 0.5998], ["N", 0.6681, 0.1708, 0.5988], ["N", 0.836, 0.5035, 0.5997], ["N", 0.0068, 0.8396, 0.6001], ["N", 0.0022, 0.3364, 0.5981], ["Ga", 0.1668, 0.6672, 0.5561], ["Ga", 0.3338, 0.0003, 0.5569], ["Ga", 0.1678, 0.1667, 0.5568], ["Ga", 0.3345, 0.5004, 0.5559], ["Ga", 0.5007, 0.8342, 0.5559], ["Ga", 0.5003, 0.3334, 0.5568], ["Ga", 0.6662, 0.6663, 0.5565], ["Ga", 0.8344, 0.0007, 0.5567], ["Ga", 0.6665, 0.1673, 0.5564], ["Ga", 0.8331, 0.5, 0.5566], ["Ga", 0.0014, 0.8346, 0.5569], ["Ga", 0.0001, 0.3337, 0.5558], ["N", 0.0, 0.5, 0.5423], ["N", 0.1667, 0.8333, 0.5423], ["N", 0.0, 0.0, 0.5423], ["N", 0.1667, 0.3333, 0.5423], ["N", 0.3333, 0.6667, 0.5423], ["N", 0.3333, 0.1667, 0.5423], ["N", 0.5, 0.5, 0.5423], ["N", 0.6667, 0.8333, 0.5423], ["N", 0.5, 0.0, 0.5423], ["N", 0.6667, 0.3333, 0.5423], ["N", 0.8333, 0.6667, 0.5423], ["N", 0.8333, 0.1667, 0.5423], ["Ga", 0.0, 0.5, 0.4995], ["Ga", 0.1667, 0.8333, 0.4995], ["Ga", 0.0, 0.0, 0.4995], ["Ga", 0.1667, 0.3333, 0.4995], ["Ga", 0.3333, 0.6667, 0.4995], ["Ga", 0.3333, 0.1667, 0.4995], ["Ga", 0.5, 0.5, 0.4995], ["Ga", 0.6667, 0.8333, 0.4995], ["Ga", 0.5, 0.0, 0.4995], ["Ga", 0.6667, 0.3333, 0.4995], ["Ga", 0.8333, 0.6667, 0.4995], ["Ga", 0.8333, 0.1667, 0.4995], ["N", 0.1667, 0.6667, 0.4856], ["N", 0.3333, 1.0, 0.4856], ["N", 0.1667, 0.1667, 0.4856], ["N", 0.3333, 0.5, 0.4856], ["N", 0.5, 0.8333, 0.4856], ["N", 0.5, 0.3333, 0.4856], ["N", 0.6667, 0.6667, 0.4856], ["N", 0.8333, 1.0, 0.4856], ["N", 0.6667, 0.1667, 0.4856], ["N", 0.8333, 0.5, 0.4856], ["N", 0.0, 0.8333, 0.4856], ["N", 1.0, 0.3333, 0.4856], ["Ga", 0.1667, 0.6667, 0.4428], ["Ga", 0.3333, 1.0, 0.4428], ["Ga", 0.1667, 0.1667, 0.4428], ["Ga", 0.3333, 0.5, 0.4428], ["Ga", 0.5, 0.8333, 0.4428], ["Ga", 0.5, 0.3333, 0.4428], ["Ga", 0.6667, 0.6667, 0.4428], ["Ga", 0.8333, 1.0, 0.4428], ["Ga", 0.6667, 0.1667, 0.4428], ["Ga", 0.8333, 0.5, 0.4428], ["Ga", 0.0, 0.8333, 0.4428], ["Ga", 1.0, 0.3333, 0.4428], ["N", 0.0, 0.5, 0.4288], ["N", 0.1667, 0.8333, 0.4288], ["N", 0.0, 0.0, 0.4288], ["N", 0.1667, 0.3333, 0.4288], ["N", 0.3333, 0.6667, 0.4288], ["N", 0.3333, 0.1667, 0.4288], ["N", 0.5, 0.5, 0.4288], ["N", 0.6667, 0.8333, 0.4288], ["N", 0.5, 0.0, 0.4288], ["N", 0.6667, 0.3333, 0.4288], ["N", 0.8333, 0.6667, 0.4288], ["N", 0.8333, 0.1667, 0.4288], ["Ga", 0.0, 0.5, 0.3861], ["Ga", 0.1667, 0.8333, 0.3861], ["Ga", 0.0, 0.0, 0.3861], ["Ga", 0.1667, 0.3333, 0.3861], ["Ga", 0.3333, 0.6667, 0.3861], ["Ga", 0.3333, 0.1667, 0.3861], ["Ga", 0.5, 0.5, 0.3861], ["Ga", 0.6667, 0.8333, 0.3861], ["Ga", 0.5, 0.0, 0.3861], ["Ga", 0.6667, 0.3333, 0.3861], ["Ga", 0.8333, 0.6667, 0.3861], ["Ga", 0.8333, 0.1667, 0.3861], ["N", 0.1667, 0.6667, 0.3721], ["N", 0.3333, 1.0, 0.3721], ["N", 0.1667, 0.1667, 0.3721], ["N", 0.3333, 0.5, 0.3721], ["N", 0.5, 0.8333, 0.3721], ["N", 0.5, 0.3333, 0.3721], ["N", 0.6667, 0.6667, 0.3721], ["N", 0.8333, 1.0, 0.3721], ["N", 0.6667, 0.1667, 0.3721], ["N", 0.8333, 0.5, 0.3721], ["N", 0.0, 0.8333, 0.3721], ["N", 1.0, 0.3333, 0.3721], ["H", 0.3333, 1.0, 0.3498], ["H", 0.1667, 0.1667, 0.3498], ["H", 0.3333, 0.5, 0.3498], ["H", 0.5, 0.8333, 0.3498], ["H", 0.6667, 0.6667, 0.3498], ["H", 0.6667, 0.1667, 0.3498], ["H", 0.8333, 0.5, 0.3498], ["H", 0.0, 0.8333, 0.3498], ["H", 1.0, 0.3333, 0.3498], ["Ga", 0.9996, 0.5013, 0.0002], ["Ga", 0.1647, 0.8311, 0.0004], ["Ga", 0.9987, 0.999, 0.9999], ["Ga", 0.1658, 0.3321, 0.001], ["Ga", 0.3304, 0.6653, 0.0006], ["Ga", 0.3331, 0.1644, 0.9992], ["Ga", 0.5012, 0.4987, 0.0], ["Ga", 0.6669, 0.8319, 0.9988], ["Ga", 0.4991, 0.9982, 0.999], ["Ga", 0.6666, 0.3316, 0.9996], ["Ga", 0.831, 0.6645, 0.9999], ["Ga", 0.832, 0.1651, 0.9997], ["N", 0.1642, 0.6658, 0.0147], ["N", 0.3318, 0.9978, 0.0137], ["N", 0.1665, 0.1648, 0.0139], ["N", 0.334, 0.4989, 0.0142], ["N", 0.4998, 0.8319, 0.0132], ["N", 0.4996, 0.3309, 0.0136], ["N", 0.6657, 0.6656, 0.0141], ["N", 0.8328, 0.9997, 0.0139], ["N", 0.6659, 0.1651, 0.0138], ["N", 0.8322, 0.4984, 0.0139], ["N", 0.9982, 0.8322, 0.0138], ["N", 0.9984, 0.3335, 0.0137], ["Ga", 0.1663, 0.6665, 0.057], ["Ga", 0.3334, 0.9998, 0.0564], ["Ga", 0.1669, 0.1661, 0.0566], ["Ga", 0.3338, 0.5, 0.0567], ["Ga", 0.5004, 0.8335, 0.0561], ["Ga", 0.5, 0.3329, 0.0564], ["Ga", 0.6666, 0.6668, 0.0565], ["Ga", 0.8333, 0.9999, 0.0564], ["Ga", 0.6666, 0.1665, 0.0564], ["Ga", 0.8331, 0.4998, 0.0566], ["Ga", 0.9998, 0.8332, 0.0565], ["Ga", 0.9996, 0.3333, 0.0566], ["N", 0.0, 0.5, 0.0707], ["N", 0.1667, 0.8333, 0.0707], ["N", 0.0, 0.0, 0.0707], ["N", 0.1667, 0.3333, 0.0707], ["N", 0.3333, 0.6667, 0.0707], ["N", 0.3333, 0.1667, 0.0707], ["N", 0.5, 0.5, 0.0707], ["N", 0.6667, 0.8333, 0.0707], ["N", 0.5, 0.0, 0.0707], ["N", 0.6667, 0.3333, 0.0707], ["N", 0.8333, 0.6667, 0.0707], ["N", 0.8333, 0.1667, 0.0707], ["Ga", 0.0, 0.5, 0.1135], ["Ga", 0.1667, 0.8333, 0.1135], ["Ga", 0.0, 0.0, 0.1135], ["Ga", 0.1667, 0.3333, 0.1135], ["Ga", 0.3333, 0.6667, 0.1135], ["Ga", 0.3333, 0.1667, 0.1135], ["Ga", 0.5, 0.5, 0.1135], ["Ga", 0.6667, 0.8333, 0.1135], ["Ga", 0.5, 0.0, 0.1135], ["Ga", 0.6667, 0.3333, 0.1135], ["Ga", 0.8333, 0.6667, 0.1135], ["Ga", 0.8333, 0.1667, 0.1135], ["N", 0.1667, 0.6667, 0.1275], ["N", 0.3333, 1.0, 0.1275], ["N", 0.1667, 0.1667, 0.1275], ["N", 0.3333, 0.5, 0.1275], ["N", 0.5, 0.8333, 0.1275], ["N", 0.5, 0.3333, 0.1275], ["N", 0.6667, 0.6667, 0.1275], ["N", 0.8333, 1.0, 0.1275], ["N", 0.6667, 0.1667, 0.1275], ["N", 0.8333, 0.5, 0.1275], ["N", 0.0, 0.8333, 0.1275], ["N", 1.0, 0.3333, 0.1275], ["Ga", 0.1667, 0.6667, 0.1702], ["Ga", 0.3333, 1.0, 0.1702], ["Ga", 0.1667, 0.1667, 0.1702], ["Ga", 0.3333, 0.5, 0.1702], ["Ga", 0.5, 0.8333, 0.1702], ["Ga", 0.5, 0.3333, 0.1702], ["Ga", 0.6667, 0.6667, 0.1702], ["Ga", 0.8333, 1.0, 0.1702], ["Ga", 0.6667, 0.1667, 0.1702], ["Ga", 0.8333, 0.5, 0.1702], ["Ga", 0.0, 0.8333, 0.1702], ["Ga", 1.0, 0.3333, 0.1702], ["N", 0.0, 0.5, 0.1842], ["N", 0.1667, 0.8333, 0.1842], ["N", 0.0, 0.0, 0.1842], ["N", 0.1667, 0.3333, 0.1842], ["N", 0.3333, 0.6667, 0.1842], ["N", 0.3333, 0.1667, 0.1842], ["N", 0.5, 0.5, 0.1842], ["N", 0.6667, 0.8333, 0.1842], ["N", 0.5, 0.0, 0.1842], ["N", 0.6667, 0.3333, 0.1842], ["N", 0.8333, 0.6667, 0.1842], ["N", 0.8333, 0.1667, 0.1842], ["Ga", 0.0, 0.5, 0.227], ["Ga", 0.1667, 0.8333, 0.227], ["Ga", 0.0, 0.0, 0.227], ["Ga", 0.1667, 0.3333, 0.227], ["Ga", 0.3333, 0.6667, 0.227], ["Ga", 0.3333, 0.1667, 0.227], ["Ga", 0.5, 0.5, 0.227], ["Ga", 0.6667, 0.8333, 0.227], ["Ga", 0.5, 0.0, 0.227], ["Ga", 0.6667, 0.3333, 0.227], ["Ga", 0.8333, 0.6667, 0.227], ["Ga", 0.8333, 0.1667, 0.227], ["N", 0.1667, 0.6667, 0.241], ["N", 0.3333, 1.0, 0.241], ["N", 0.1667, 0.1667, 0.241], ["N", 0.3333, 0.5, 0.241], ["N", 0.5, 0.8333, 0.241], ["N", 0.5, 0.3333, 0.241], ["N", 0.6667, 0.6667, 0.241], ["N", 0.8333, 1.0, 0.241], ["N", 0.6667, 0.1667, 0.241], ["N", 0.8333, 0.5, 0.241], ["N", 0.0, 0.8333, 0.241], ["N", 1.0, 0.3333, 0.241], ["H", 0.3333, 1.0, 0.2633], ["H", 0.1667, 0.1667, 0.2633], ["H", 0.3333, 0.5, 0.2633], ["H", 0.5, 0.8333, 0.2633], ["H", 0.6667, 0.6667, 0.2633], ["H", 0.6667, 0.1667, 0.2633], ["H", 0.8333, 0.5, 0.2633], ["H", 0.0, 0.8333, 0.2633], ["H", 1.0, 0.3333, 0.2633], ["O", 0.671, 0.8377, 0.6533], ["Sc", 0.8117, 0.8085, 0.8407], ["O", 0.1644, 0.3644, 0.6508], ["Sc", 0.6615, 0.6801, 0.7163], ["O", 0.9754, 0.2677, 0.8515], ["O", 0.5366, 0.978, 0.7962], ["O", 0.7034, 0.6373, 0.8642], ["O", 0.4301, 0.4078, 0.8192], ["Sc", 0.9919, 0.3327, 0.9343], ["O", 0.8122, 0.9786, 0.8542], ["O", 0.2519, 0.8376, 0.8143], ["O", 0.989, 0.7817, 0.8586], ["Ga", 0.9315, 0.4328, 0.7837], ["O", 0.1606, 0.9915, 0.912], ["Sc", 0.6705, 0.3497, 0.7345], ["Sc", 0.6004, 0.8211, 0.7863], ["O", 0.6347, 0.4297, 0.7823], ["Sc", 0.548, 0.993, 0.7289], ["O", 0.3936, 0.8553, 0.6998], ["O", 0.0267, 0.9732, 0.8233], ["O", 0.6889, 0.0178, 0.9087], ["O", 0.4814, 0.6516, 0.9125], ["O", 0.348, 0.674, 0.6516], ["O", 0.6775, 0.4986, 0.9142], ["O", 0.672, 0.6873, 0.7597], ["Sc", 0.1475, 0.3359, 0.8769], ["O", 0.2052, 0.5422, 0.6972], ["Sc", 0.6585, 0.6694, 0.9311], ["O", 0.9964, 0.508, 0.9583], ["O", 0.3011, 0.3302, 0.6945], ["O", 0.3157, 0.066, 0.8444], ["Ga", 0.1755, 0.6705, 0.6757], ["O", 0.673, 0.3353, 0.9587], ["O", 0.1127, 0.2412, 0.8027], ["O", 0.962, 0.6409, 0.9123], ["O", 0.1686, 0.1841, 0.8607], ["O", 0.8395, 0.2154, 0.6515], ["Sc", 0.1724, 0.0265, 0.7516], ["Ga", 0.7126, 0.1303, 0.7914], ["O", 0.3109, 0.1702, 0.7798], ["Ga", 0.8475, 0.6146, 0.8798], ["O", 0.324, 0.3334, 0.9138], ["O", 0.0148, 0.1861, 0.9125], ["Ga", 0.678, 0.1792, 0.6742], ["O", 0.2166, 0.0263, 0.7096], ["Sc", 0.3597, 0.6899, 0.8876], ["O", 0.6721, 0.3442, 0.6551], ["Sc", 0.337, 0.9853, 0.9325], ["O", 0.2988, 0.4455, 0.7557], ["Ga", 0.3305, 0.495, 0.6738], ["Sc", 0.4361, 0.9794, 0.8335], ["O", 0.0515, 0.5844, 0.8049], ["Sc", 0.3396, 0.0008, 0.68], ["O", 0.004, 0.2452, 0.7011], ["Ga", 0.775, 0.6122, 0.7727], ["O", 0.2945, 0.6376, 0.9614], ["O", 0.4817, 0.656, 0.6981], ["Sc", 0.8294, 0.9935, 0.9329], ["Ga", 0.506, 0.8197, 0.672], ["O", 0.6953, 0.5165, 0.7052], ["O", 0.2991, 0.5289, 0.8575], ["Sc", 0.049, 0.7909, 0.8131], ["O", 0.7843, 0.4626, 0.8539], ["Sc", 0.4341, 0.3727, 0.7686], ["Sc", 0.1252, 0.1519, 0.6951], ["Sc", 0.8151, 0.3024, 0.8568], ["O", 0.5305, 0.1606, 0.7009], ["Ga", 0.8224, 0.4897, 0.9363], ["O", 0.8403, 0.6884, 0.6531], ["O", 0.8316, 0.3351, 0.9114], ["Sc", 0.9911, 0.823, 0.9347], ["Ga", 0.8579, 0.2258, 0.7246], ["O", 0.9779, 0.331, 0.7576], ["Ga", 0.2358, 0.6895, 0.7933], ["O", 0.8312, 0.1647, 0.9588], ["O", 0.4767, 0.8486, 0.8599], ["O", 0.4862, 0.3309, 0.7314], ["O", 0.2044, 0.8291, 0.6543], ["O", 0.0014, 0.9976, 0.959], ["Ga", 0.6604, 0.9826, 0.8697], ["O", 0.7115, 0.0627, 0.7037], ["O", 0.1585, 0.8188, 0.9593], ["Sc", 0.4791, 0.3299, 0.6835], ["O", 0.8371, 0.8316, 0.913], ["Ga", 0.8435, 0.8523, 0.6676], ["O", 0.2083, 0.6831, 0.7528], ["O", 0.8319, 0.8405, 0.7063], ["O", 0.1696, 0.494, 0.9112], ["O", 0.3847, 0.6641, 0.797], ["O", 0.3558, 0.1603, 0.6549], ["Sc", 0.1672, 0.1656, 0.9348], ["Ga", 0.0079, 0.3495, 0.6697], ["Sc", 0.8437, 0.5314, 0.6783], ["O", 0.5259, 0.8161, 0.7465], ["O", 0.6883, 0.8329, 0.9592], ["O", 0.8766, 0.5311, 0.7553], ["O", 0.493, 0.1579, 0.9131], ["Ga", 0.419, 0.5717, 0.8269], ["O", 0.611, 0.6991, 0.82], ["Ga", 0.0507, 0.687, 0.7404], ["O", 0.8051, 0.3023, 0.8088], ["Sc", 0.1396, 0.9922, 0.8676], ["Sc", 0.3403, 0.6284, 0.7328], ["O", 0.4758, 0.4772, 0.6537], ["Sc", 0.2621, 0.1988, 0.8215], ["Sc", 0.4969, 0.3291, 0.9302], ["O", 0.4975, 0.012, 0.9592], ["O", 0.8019, 0.0257, 0.7959], ["O", 0.1592, 0.3262, 0.9606], ["O", 0.8346, 0.6712, 0.8099], ["Sc", 0.6584, 0.1582, 0.9324], ["O", 0.0022, 0.0125, 0.6556], ["O", 0.0319, 0.6672, 0.7011], ["Sc", 0.6537, 0.5034, 0.8291], ["O", 0.6948, 0.1823, 0.7526], ["O", 0.6411, 0.1233, 0.8515], ["Ga", 0.9517, 0.1132, 0.8251], ["O", 0.8174, 0.3484, 0.7026], ["Sc", 0.3324, 0.4974, 0.9383], ["Ga", 0.1643, 0.6616, 0.9387], ["O", 0.5012, 0.498, 0.9592], ["O", 0.2824, 0.7945, 0.9114], ["O", 0.0132, 0.5144, 0.6539], ["O", 0.8302, 0.6568, 0.9596], ["O", 0.0871, 0.1372, 0.7408], ["O", 0.0511, 0.821, 0.7653], ["O", 0.5308, 0.0028, 0.6536], ["Ga", 0.1218, 0.2903, 0.7635], ["O", 0.3308, 0.1615, 0.9585]]}, "structure_after_r2scan": {"lattice_angstrom": [[9.567, 5.524, 0.0], [-9.567, 5.524, 0.0], [0.0, 0.0, 45.768]], "sites_fractional": [["Ga", 0.0017, 0.5021, 0.6122], ["Ga", 0.1709, 0.8339, 0.6144], ["Ga", 0.0058, 0.0076, 0.6149], ["Ga", 0.1688, 0.3387, 0.6111], ["Ga", 0.3358, 0.6685, 0.611], ["Ga", 0.3383, 0.1693, 0.6148], ["Ga", 0.4999, 0.5001, 0.614], ["Ga", 0.6669, 0.8356, 0.6126], ["Ga", 0.5037, 0.0027, 0.613], ["Ga", 0.6669, 0.3361, 0.6143], ["Ga", 0.8354, 0.6716, 0.6129], ["Ga", 0.8328, 0.1712, 0.6124], ["N", 0.1676, 0.6678, 0.5988], ["N", 0.3354, 0.0012, 0.5998], ["N", 0.1714, 0.1706, 0.6001], ["N", 0.3368, 0.5031, 0.598], ["N", 0.5024, 0.8366, 0.5984], ["N", 0.5018, 0.3351, 0.5994], ["N", 0.6668, 0.6682, 0.5994], ["N", 0.8363, 0.0039, 0.5999], ["N", 0.6664, 0.1705, 0.5988], ["N", 0.8346, 0.5033, 0.5998], ["N", 0.0055, 0.8392, 0.6003], ["N", 0.0, 0.3359, 0.598], ["Ga", 0.1666, 0.6671, 0.5562], ["Ga", 0.3336, 0.0003, 0.557], ["Ga", 0.1675, 0.1666, 0.5569], ["Ga", 0.3344, 0.5004, 0.5559], ["Ga", 0.5007, 0.8343, 0.556], ["Ga", 0.5001, 0.3334, 0.5569], ["Ga", 0.6662, 0.6663, 0.5566], ["Ga", 0.8341, 0.0007, 0.5568], ["Ga", 0.6663, 0.1674, 0.5564], ["Ga", 0.8329, 0.5, 0.5567], ["Ga", 0.0012, 0.8345, 0.5571], ["Ga", 0.9998, 0.3337, 0.5559], ["N", 0.0, 0.5, 0.5423], ["N", 0.1667, 0.8333, 0.5423], ["N", 0.0, 0.0, 0.5423], ["N", 0.1667, 0.3333, 0.5423], ["N", 0.3333, 0.6667, 0.5423], ["N", 0.3333, 0.1667, 0.5423], ["N", 0.5, 0.5, 0.5423], ["N", 0.6667, 0.8333, 0.5423], ["N", 0.5, 0.0, 0.5423], ["N", 0.6667, 0.3333, 0.5423], ["N", 0.8333, 0.6667, 0.5423], ["N", 0.8333, 0.1667, 0.5423], ["Ga", 0.0, 0.5, 0.4995], ["Ga", 0.1667, 0.8333, 0.4995], ["Ga", 0.0, 0.0, 0.4995], ["Ga", 0.1667, 0.3333, 0.4995], ["Ga", 0.3333, 0.6667, 0.4995], ["Ga", 0.3333, 0.1667, 0.4995], ["Ga", 0.5, 0.5, 0.4995], ["Ga", 0.6667, 0.8333, 0.4995], ["Ga", 0.5, 0.0, 0.4995], ["Ga", 0.6667, 0.3333, 0.4995], ["Ga", 0.8333, 0.6667, 0.4995], ["Ga", 0.8333, 0.1667, 0.4995], ["N", 0.1667, 0.6667, 0.4856], ["N", 0.3333, 1.0, 0.4856], ["N", 0.1667, 0.1667, 0.4856], ["N", 0.3333, 0.5, 0.4856], ["N", 0.5, 0.8333, 0.4856], ["N", 0.5, 0.3333, 0.4856], ["N", 0.6667, 0.6667, 0.4856], ["N", 0.8333, 1.0, 0.4856], ["N", 0.6667, 0.1667, 0.4856], ["N", 0.8333, 0.5, 0.4856], ["N", 0.0, 0.8333, 0.4856], ["N", 1.0, 0.3333, 0.4856], ["Ga", 0.1667, 0.6667, 0.4428], ["Ga", 0.3333, 1.0, 0.4428], ["Ga", 0.1667, 0.1667, 0.4428], ["Ga", 0.3333, 0.5, 0.4428], ["Ga", 0.5, 0.8333, 0.4428], ["Ga", 0.5, 0.3333, 0.4428], ["Ga", 0.6667, 0.6667, 0.4428], ["Ga", 0.8333, 1.0, 0.4428], ["Ga", 0.6667, 0.1667, 0.4428], ["Ga", 0.8333, 0.5, 0.4428], ["Ga", 0.0, 0.8333, 0.4428], ["Ga", 1.0, 0.3333, 0.4428], ["N", 0.0, 0.5, 0.4288], ["N", 0.1667, 0.8333, 0.4288], ["N", 0.0, 0.0, 0.4288], ["N", 0.1667, 0.3333, 0.4288], ["N", 0.3333, 0.6667, 0.4288], ["N", 0.3333, 0.1667, 0.4288], ["N", 0.5, 0.5, 0.4288], ["N", 0.6667, 0.8333, 0.4288], ["N", 0.5, 0.0, 0.4288], ["N", 0.6667, 0.3333, 0.4288], ["N", 0.8333, 0.6667, 0.4288], ["N", 0.8333, 0.1667, 0.4288], ["Ga", 0.0, 0.5, 0.3861], ["Ga", 0.1667, 0.8333, 0.3861], ["Ga", 0.0, 0.0, 0.3861], ["Ga", 0.1667, 0.3333, 0.3861], ["Ga", 0.3333, 0.6667, 0.3861], ["Ga", 0.3333, 0.1667, 0.3861], ["Ga", 0.5, 0.5, 0.3861], ["Ga", 0.6667, 0.8333, 0.3861], ["Ga", 0.5, 0.0, 0.3861], ["Ga", 0.6667, 0.3333, 0.3861], ["Ga", 0.8333, 0.6667, 0.3861], ["Ga", 0.8333, 0.1667, 0.3861], ["N", 0.1667, 0.6667, 0.3721], ["N", 0.3333, 1.0, 0.3721], ["N", 0.1667, 0.1667, 0.3721], ["N", 0.3333, 0.5, 0.3721], ["N", 0.5, 0.8333, 0.3721], ["N", 0.5, 0.3333, 0.3721], ["N", 0.6667, 0.6667, 0.3721], ["N", 0.8333, 1.0, 0.3721], ["N", 0.6667, 0.1667, 0.3721], ["N", 0.8333, 0.5, 0.3721], ["N", 0.0, 0.8333, 0.3721], ["N", 1.0, 0.3333, 0.3721], ["H", 0.3333, 1.0, 0.3498], ["H", 0.1667, 0.1667, 0.3498], ["H", 0.3333, 0.5, 0.3498], ["H", 0.5, 0.8333, 0.3498], ["H", 0.6667, 0.6667, 0.3498], ["H", 0.6667, 0.1667, 0.3498], ["H", 0.8333, 0.5, 0.3498], ["H", 0.0, 0.8333, 0.3498], ["H", 1.0, 0.3333, 0.3498], ["Ga", 0.9983, 0.4994, 0.0003], ["Ga", 0.1636, 0.8294, 0.0005], ["Ga", 0.9973, 0.9971, 0.0], ["Ga", 0.1642, 0.3302, 0.001], ["Ga", 0.3288, 0.6633, 0.0006], ["Ga", 0.3319, 0.1627, 0.9994], ["Ga", 0.5001, 0.4974, 0.0002], ["Ga", 0.6657, 0.8302, 0.9988], ["Ga", 0.4975, 0.9965, 0.9991], ["Ga", 0.6654, 0.3299, 0.9997], ["Ga", 0.8296, 0.6627, 0.0001], ["Ga", 0.8303, 0.163, 0.9998], ["N", 0.163, 0.6641, 0.0147], ["N", 0.3307, 0.9963, 0.0138], ["N", 0.1654, 0.1633, 0.0139], ["N", 0.3327, 0.4971, 0.0141], ["N", 0.4984, 0.8301, 0.0131], ["N", 0.4987, 0.3297, 0.0136], ["N", 0.6647, 0.6641, 0.0142], ["N", 0.8317, 0.9981, 0.0139], ["N", 0.6646, 0.1634, 0.0138], ["N", 0.8311, 0.4967, 0.014], ["N", 0.9972, 0.8305, 0.0138], ["N", 0.9971, 0.3317, 0.0137], ["Ga", 0.1661, 0.6664, 0.057], ["Ga", 0.3332, 0.9997, 0.0564], ["Ga", 0.1667, 0.166, 0.0565], ["Ga", 0.3336, 0.4998, 0.0567], ["Ga", 0.5002, 0.8333, 0.0561], ["Ga", 0.4999, 0.3328, 0.0564], ["Ga", 0.6665, 0.6666, 0.0566], ["Ga", 0.8331, 0.9997, 0.0564], ["Ga", 0.6664, 0.1663, 0.0564], ["Ga", 0.833, 0.4996, 0.0566], ["Ga", 0.9996, 0.833, 0.0565], ["Ga", 0.9994, 0.3331, 0.0566], ["N", 0.0, 0.5, 0.0707], ["N", 0.1667, 0.8333, 0.0707], ["N", 0.0, 0.0, 0.0707], ["N", 0.1667, 0.3333, 0.0707], ["N", 0.3333, 0.6667, 0.0707], ["N", 0.3333, 0.1667, 0.0707], ["N", 0.5, 0.5, 0.0707], ["N", 0.6667, 0.8333, 0.0707], ["N", 0.5, 0.0, 0.0707], ["N", 0.6667, 0.3333, 0.0707], ["N", 0.8333, 0.6667, 0.0707], ["N", 0.8333, 0.1667, 0.0707], ["Ga", 0.0, 0.5, 0.1135], ["Ga", 0.1667, 0.8333, 0.1135], ["Ga", 0.0, 0.0, 0.1135], ["Ga", 0.1667, 0.3333, 0.1135], ["Ga", 0.3333, 0.6667, 0.1135], ["Ga", 0.3333, 0.1667, 0.1135], ["Ga", 0.5, 0.5, 0.1135], ["Ga", 0.6667, 0.8333, 0.1135], ["Ga", 0.5, 0.0, 0.1135], ["Ga", 0.6667, 0.3333, 0.1135], ["Ga", 0.8333, 0.6667, 0.1135], ["Ga", 0.8333, 0.1667, 0.1135], ["N", 0.1667, 0.6667, 0.1275], ["N", 0.3333, 1.0, 0.1275], ["N", 0.1667, 0.1667, 0.1275], ["N", 0.3333, 0.5, 0.1275], ["N", 0.5, 0.8333, 0.1275], ["N", 0.5, 0.3333, 0.1275], ["N", 0.6667, 0.6667, 0.1275], ["N", 0.8333, 1.0, 0.1275], ["N", 0.6667, 0.1667, 0.1275], ["N", 0.8333, 0.5, 0.1275], ["N", 0.0, 0.8333, 0.1275], ["N", 1.0, 0.3333, 0.1275], ["Ga", 0.1667, 0.6667, 0.1702], ["Ga", 0.3333, 1.0, 0.1702], ["Ga", 0.1667, 0.1667, 0.1702], ["Ga", 0.3333, 0.5, 0.1702], ["Ga", 0.5, 0.8333, 0.1702], ["Ga", 0.5, 0.3333, 0.1702], ["Ga", 0.6667, 0.6667, 0.1702], ["Ga", 0.8333, 1.0, 0.1702], ["Ga", 0.6667, 0.1667, 0.1702], ["Ga", 0.8333, 0.5, 0.1702], ["Ga", 0.0, 0.8333, 0.1702], ["Ga", 1.0, 0.3333, 0.1702], ["N", 0.0, 0.5, 0.1842], ["N", 0.1667, 0.8333, 0.1842], ["N", 0.0, 0.0, 0.1842], ["N", 0.1667, 0.3333, 0.1842], ["N", 0.3333, 0.6667, 0.1842], ["N", 0.3333, 0.1667, 0.1842], ["N", 0.5, 0.5, 0.1842], ["N", 0.6667, 0.8333, 0.1842], ["N", 0.5, 0.0, 0.1842], ["N", 0.6667, 0.3333, 0.1842], ["N", 0.8333, 0.6667, 0.1842], ["N", 0.8333, 0.1667, 0.1842], ["Ga", 0.0, 0.5, 0.227], ["Ga", 0.1667, 0.8333, 0.227], ["Ga", 0.0, 0.0, 0.227], ["Ga", 0.1667, 0.3333, 0.227], ["Ga", 0.3333, 0.6667, 0.227], ["Ga", 0.3333, 0.1667, 0.227], ["Ga", 0.5, 0.5, 0.227], ["Ga", 0.6667, 0.8333, 0.227], ["Ga", 0.5, 0.0, 0.227], ["Ga", 0.6667, 0.3333, 0.227], ["Ga", 0.8333, 0.6667, 0.227], ["Ga", 0.8333, 0.1667, 0.227], ["N", 0.1667, 0.6667, 0.241], ["N", 0.3333, 1.0, 0.241], ["N", 0.1667, 0.1667, 0.241], ["N", 0.3333, 0.5, 0.241], ["N", 0.5, 0.8333, 0.241], ["N", 0.5, 0.3333, 0.241], ["N", 0.6667, 0.6667, 0.241], ["N", 0.8333, 1.0, 0.241], ["N", 0.6667, 0.1667, 0.241], ["N", 0.8333, 0.5, 0.241], ["N", 0.0, 0.8333, 0.241], ["N", 1.0, 0.3333, 0.241], ["H", 0.3333, 1.0, 0.2633], ["H", 0.1667, 0.1667, 0.2633], ["H", 0.3333, 0.5, 0.2633], ["H", 0.5, 0.8333, 0.2633], ["H", 0.6667, 0.6667, 0.2633], ["H", 0.6667, 0.1667, 0.2633], ["H", 0.8333, 0.5, 0.2633], ["H", 0.0, 0.8333, 0.2633], ["H", 1.0, 0.3333, 0.2633], ["O", 0.6676, 0.8361, 0.6536], ["Sc", 0.803, 0.7982, 0.8406], ["O", 0.1598, 0.3654, 0.6504], ["Sc", 0.6552, 0.6764, 0.717], ["O", 0.964, 0.257, 0.8517], ["O", 0.5256, 0.9683, 0.7963], ["O", 0.6948, 0.6282, 0.8642], ["O", 0.42, 0.3947, 0.8192], ["Sc", 0.989, 0.3272, 0.9344], ["O", 0.8023, 0.9681, 0.8541], ["O", 0.2433, 0.8229, 0.8151], ["O", 0.979, 0.7715, 0.8589], ["Ga", 0.9186, 0.4217, 0.7843], ["O", 0.1567, 0.9855, 0.9125], ["Sc", 0.6582, 0.3411, 0.7347], ["Sc", 0.5916, 0.8114, 0.7867], ["O", 0.6245, 0.4203, 0.7818], ["Sc", 0.5399, 0.985, 0.7297], ["O", 0.3887, 0.8534, 0.6998], ["O", 0.017, 0.9642, 0.8236], ["O", 0.6857, 0.0128, 0.9087], ["O", 0.4763, 0.6441, 0.9124], ["O", 0.3472, 0.6723, 0.6515], ["O", 0.6769, 0.4956, 0.9144], ["O", 0.6686, 0.6833, 0.7602], ["Sc", 0.1376, 0.327, 0.8764], ["O", 0.1992, 0.5389, 0.6971], ["Sc", 0.6541, 0.6653, 0.9313], ["O", 0.993, 0.5025, 0.9584], ["O", 0.294, 0.328, 0.6939], ["O", 0.301, 0.0507, 0.8445], ["Ga", 0.1676, 0.6672, 0.6763], ["O", 0.6715, 0.3311, 0.9589], ["O", 0.1016, 0.2305, 0.8029], ["O", 0.9586, 0.6356, 0.9125], ["O", 0.161, 0.1761, 0.8609], ["O", 0.8345, 0.2147, 0.6515], ["Sc", 0.1589, 0.0164, 0.7514], ["Ga", 0.7012, 0.1212, 0.7919], ["O", 0.2988, 0.1562, 0.7797], ["Ga", 0.8371, 0.6047, 0.8807], ["O", 0.3223, 0.3274, 0.9145], ["O", 0.0115, 0.1801, 0.9127], ["Ga", 0.6722, 0.1765, 0.6746], ["O", 0.2093, 0.0233, 0.7096], ["Sc", 0.3515, 0.6793, 0.8875], ["O", 0.6675, 0.3424, 0.6551], ["Sc", 0.3336, 0.9793, 0.9324], ["O", 0.2885, 0.4349, 0.7559], ["Ga", 0.3264, 0.4946, 0.6734], ["Sc", 0.4253, 0.9679, 0.834], ["O", 0.0421, 0.5728, 0.805], ["Sc", 0.3342, 0.9989, 0.6804], ["O", 0.9955, 0.2401, 0.7009], ["Ga", 0.7666, 0.6028, 0.773], ["O", 0.2898, 0.6312, 0.9616], ["O", 0.4758, 0.6519, 0.6983], ["Sc", 0.8274, 0.9892, 0.9327], ["Ga", 0.502, 0.8181, 0.6723], ["O", 0.6865, 0.5109, 0.7056], ["O", 0.2918, 0.5183, 0.8574], ["Sc", 0.0421, 0.7806, 0.814], ["O", 0.7738, 0.4523, 0.8548], ["Sc", 0.4222, 0.3607, 0.769], ["Sc", 0.1184, 0.1487, 0.6954], ["Sc", 0.804, 0.2921, 0.8581], ["O", 0.5234, 0.1581, 0.7009], ["Ga", 0.8209, 0.486, 0.9368], ["O", 0.8364, 0.6851, 0.6533], ["O", 0.8278, 0.3284, 0.9113], ["Sc", 0.9878, 0.8175, 0.9351], ["Ga", 0.8493, 0.2191, 0.7247], ["O", 0.967, 0.3221, 0.7578], ["Ga", 0.2269, 0.6766, 0.7938], ["O", 0.8283, 0.1602, 0.9589], ["O", 0.4693, 0.8381, 0.86], ["O", 0.4751, 0.3245, 0.7314], ["O", 0.2005, 0.8257, 0.6544], ["O", 0.9989, 0.9929, 0.9592], ["Ga", 0.6518, 0.973, 0.8699], ["O", 0.7027, 0.0568, 0.704], ["O", 0.1563, 0.8146, 0.9595], ["Sc", 0.4723, 0.3277, 0.6837], ["O", 0.8343, 0.8264, 0.9132], ["Ga", 0.839, 0.8487, 0.668], ["O", 0.2013, 0.6733, 0.7532], ["O", 0.8273, 0.8351, 0.7066], ["O", 0.1655, 0.4875, 0.9113], ["O", 0.3769, 0.6531, 0.7971], ["O", 0.3511, 0.1574, 0.6549], ["Sc", 0.165, 0.1601, 0.935], ["Ga", 0.0033, 0.3472, 0.6699], ["Sc", 0.8362, 0.5266, 0.679], ["O", 0.5176, 0.8071, 0.7467], ["O", 0.6864, 0.8289, 0.9593], ["O", 0.8678, 0.5221, 0.7556], ["O", 0.4902, 0.153, 0.9133], ["Ga", 0.4106, 0.5594, 0.8268], ["O", 0.603, 0.6863, 0.8198], ["Ga", 0.0427, 0.6764, 0.7412], ["O", 0.7917, 0.2924, 0.8094], ["Sc", 0.1278, 0.9829, 0.8683], ["Sc", 0.3325, 0.6189, 0.7333], ["O", 0.471, 0.4754, 0.6535], ["Sc", 0.2493, 0.1842, 0.8214], ["Sc", 0.4946, 0.3239, 0.9304], ["O", 0.4942, 0.0073, 0.9593], ["O", 0.7908, 0.0168, 0.796], ["O", 0.1557, 0.321, 0.9606], ["O", 0.8275, 0.6593, 0.8102], ["Sc", 0.6554, 0.1523, 0.9326], ["O", 0.9973, 0.0098, 0.6558], ["O", 0.0249, 0.6611, 0.7019], ["Sc", 0.6454, 0.4934, 0.8293], ["O", 0.6839, 0.174, 0.7529], ["O", 0.63, 0.1131, 0.8522], ["Ga", 0.9398, 0.1027, 0.8251], ["O", 0.808, 0.3416, 0.7029], ["Sc", 0.3289, 0.4915, 0.9384], ["Ga", 0.1605, 0.6564, 0.9389], ["O", 0.4995, 0.4954, 0.9594], ["O", 0.2784, 0.7875, 0.9115], ["O", 0.0076, 0.5123, 0.6541], ["O", 0.8275, 0.6523, 0.9599], ["O", 0.0779, 0.1316, 0.7408], ["O", 0.0451, 0.8119, 0.7659], ["O", 0.5268, 0.0015, 0.6536], ["Ga", 0.1108, 0.2821, 0.764], ["O", 0.3294, 0.1576, 0.9587]]}, "definitions": "The barrier for holes is the channel's valence edge less the insulator's, and that for electrons is the insulator's conduction edge less the channel's. By our own rule, the glass's valence edge passes over one filled level for every 20 anions, which in oxides usually puts it 0.2 to 0.7 eV under the highest, and with nitrogen can put it further. Its conduction edge passes over up to as many empty levels that are spread over fewer than ten atoms.", "run_times": ["r²SCAN and HSE06 on the channel's crystal (4 atoms): 11 s on 16 vCPUs (Intel Xeon).", "melt, quench and vibrations of the glass with PET-MAD, 6 runs (115 atoms): 1,354 to 2,599 s each on 4 vCPUs (AMD EPYC, Intel Xeon).", "r²SCAN relaxation of the glass in the DFT code, 6 runs (115 atoms): 100 to 635 s each on 16 vCPUs (AMD EPYC, Intel Xeon).", "levels of the glass in the DFT code, once with HSE06 and twice with dielectric-dependent PBE0, 6 runs (115 atoms): 388 to 642 s each on 16 vCPUs (AMD EPYC).", "melt and quench of the insulator on the channel with PET-MAD, 10 runs (297 atoms): 1,052 to 3,020 s each on 16 vCPUs (AMD EPYC, Intel Xeon).", "r²SCAN relaxation of the stack in the DFT code, 10 runs (387 atoms): 368 to 749 s each on 16 vCPUs (AMD EPYC, Intel Xeon)."]}